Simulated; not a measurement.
{"defect": "a dangling bond on Si, backed by three O", "passivant": "F", "place": "3.3 Å into the amorphous SiO₂ from interface 1, Si(001) under SiO₂", "stack": "SiO₂ on Si(001) (model 4)", "series": ["one dangling bond's passivants (at H128, a dangling bond on Si, backed by three O) in a stack of SiO₂ on Si(001) (model 4), by the passivant", "F on the dangling bonds in a stack of SiO₂ on Si(001) (model 4)"], "model": "The clean cell has 280 atoms and is 11.5 × 11.5 Å in the plane. It repeats 18 Å of Si and 16 Å of amorphous SiO₂, with no vacuum. In the plane the Si has r²SCAN's lattice constant (a = 5.444 Å). The film is one small, fully bonded network of about 2.2 g/cm³, which stands in for the glass. The channel's atoms with one, two and three bonds to O number 1, 5 and 6 at interface 1, and 3, 2 and 6 at interface 2. The cell is one of 48 networks that were annealed by switching bonds under a model of springs, with six H atoms on chosen sorts of site. The learned potential PET-MAD relaxed the lowest, and r²SCAN chose among eight for a low energy, a clean gap, a small field in the channel and a usual density. The cell was aged until 47 anneals and pushes with PET-MAD proposed nothing that r²SCAN put 0.01 eV lower. r²SCAN then relaxed its atoms and its period. A real interface has many local structures, and this is only one.", "method": "Plane-wave PAW DFT in our DFT code, with waves that fade out about a cutoff of 510 eV and end at 561, the one k-point (¼, ¼, ¼) and 0.01 eV of Gaussian smearing. The meta-GGA r²SCAN and the screened hybrid HSE06 each relaxed all the atoms, at a fixed lattice. The learned potential PET-MAD, which knows no charge, relaxed 12 starts of the bare defect and 40 with the passivant, and proposed their forms. Rough neutral single points, and then the relaxed states' orbitals, suggested which charges could be stable with the Fermi level between about -1.6 and 2.7 eV on HSE06's scale below. No charge past ±4 was tried, nor past ±2 in a cell that differs from the clean one only by an O atom or an added H. r²SCAN relaxed the likeliest forms, and any that were built by rule, with the charge +1, 0 or −1 when bare and 0 with the passivant. In each charge that the passivated one held, it also relaxed any new form among the lowest two that another learned potential found from those forms and 32 or more distortions. For the passivated defect that search had two rounds, whose starts and forms are counted together, repeats included. The second had more and other distortions, and handed up to twice as many forms to r²SCAN. HSE06 relaxed the lowest of them, and further starts. Each charge's lowest state was then solved again with a free spin and a search for lower electronic states. A charge counts only if it stays at the defect, and its periodic images are removed by this study's own solution of Komsa and Pasquarello's model for layered dielectrics. The single points are only of the charges that HSE06 holds. So small a cell can't show a shallow level. A layer's band edges are calculated apart, in the same functional on a k-mesh, and lined up by the potential at its inner atoms. They are the bulk material's, and lack a thin layer's confinement, though a monolayer's are those of the lone sheet. A crystal's have r²SCAN's shift from spin–orbit coupling, which nothing else has, and a glass's lie in the tails of its bands. No energy has vibrations or temperature.", "known_errors": "Against 10 measured activation energies of H₂'s reaction with dangling bonds and of the H's loss, with zero-point terms, HSE06 was 0.35 eV off on average (16% of their size). That missed our marks, but beat predicting no change between like cases. The others' mean misses were: HISS 0.36 eV (17%), r²SCAN 0.39 eV (18%). At the Si and Ge of a channel, its barriers counted from H₂ in the gas were on average 0.33 eV too low (21%), and its energies to free an H atom 0.48 eV too high (18%). Some of the measured barriers count from H₂ dissolved in the oxide, which could move that first error by 0.1 eV (6%) either way. Those are all in Si, SiGe, SiC or SiO₂, and no other material's, passivant's or step's energy was checked. r²SCAN's anharmonic X–H stretches were on average 2.6% from 12 measured ones, some of them on free surfaces. That failed our check, as it did no better between like cases than predicting no change. Against 10 measured levels of dangling bonds at Si and SiC under SiO₂, HSE06 was 0.58 eV off on average (28% of the gap). That failed our check, as it did no better between like cases than predicting no change. On Si its +1/0 levels were on average 0.31 eV too low (28%), and its 0/−1 levels 0.13 eV too high (12%). On SiC those of a C adatom over a second-layer C, which may not be the measured centre, were 2.01 eV too high (62%). Against 46 measured levels of main-group defects in bulk crystals, placed in the middle of such stacks' channels, HSE06 gave a value for 43, and was 0.13 eV off on average (7% of the gap). That missed our marks, but beat predicting no change between like cases. Against 24 measured levels of transition metals placed likewise, HSE06 was 0.18 eV off on average (13% of the gap). That passed our check. Against 9 measured levels in insulators, which are less surely assigned, HSE06 gave a value for 7, and was 0.54 eV off on average (8% of the insulator's calculated gap), mostly too low. That missed our marks, but beat predicting no change between like cases. Against 36 measured valence offsets at insulators, HSE06 was 0.73 eV off on average (36% of their size), mostly too low. That missed our marks, but beat predicting no change between like cases. HSE06's isotropic hyperfine couplings were a median of 22% from 9 measured ones. That missed our marks, but beat predicting no change between like cases. This stack's HSE06 barrier for holes from Si into amorphous SiO₂, as a mean over its interfaces, is 0.81 eV (18%) under the median of 4 laboratories' measurements. This stack's HSE06 barrier for electrons from the valence edge of Si into amorphous SiO₂, as a mean over its interfaces, is 0.43 eV (10%) under the median of 2 laboratories' measurements. A 4×4 k-mesh moved r²SCAN's formation energies of seven defects by up to 0.03 eV (about 1%) in a stack on Si that is 12 Å wide, and a Si vacancy's by 0.18 eV (about 5%) in one of 11 Å. The search for forms had one round unless the method says two, and it can miss a lower one, above all in a glass. After one round, a harder search put some charge over 0.1 eV lower in r²SCAN in 18 of 70 random defects, by 0.55 eV on average (19% of those formation energies) and up to 1.3. After two, a third round did so in 8 of 50 others, by 0.47 eV on average (23% of those formation energies) and up to 1.0. A state with fewer than two unpaired electrons had our DFT code's light search for lower electronic states, and its standard one lowered none of 180 such states. In 139 defects, VASP's r²SCAN levels on the same structures differed by 0.02 eV on average (0.8% of the first layer's HSE06 gap). In 73 cases drawn at random, a wider search from another seed found a passivated form over 0.1 eV lower in r²SCAN for 21, by up to 3.44 eV (74% of its binding energy). In 69 cases, VASP's r²SCAN binding energy on the same structures differed by 0.03 eV on average (0.5%).", "notes": ["The stack was built round an H atom at this site, so a larger passivant may have less room than one that was there as the insulator grew.", "In each charge the search preferred forms in which the passivant stays as a cap on that atom. One with other bonds can be lower.", "The lone interstitial: In HSE06's charge −1 it brings the new bond Si161–F281.", "Bare: The defect may have further levels in its own layer's wider gap, since a charge whose orbital lies in the bands of Si can't be kept on it here.", "Bare: In charge +1 it lies 4.3 Å into the amorphous SiO₂ from interface 1, Si(001) under SiO₂.", "Bare: At a level outside the gap of Si, one of the two charges would in time give its carrier to those bands. It stays at the defect here, since this thin cell's gap is wider or its own atoms hold it.", "With the passivant: No other charge was run, as no form had an orbital at the defect that could take one in that range. This cell can't show a shallow level.", "With the passivant: The defect may have further levels in its own layer's wider gap, since a charge whose orbital lies in the bands of Si can't be kept on it here."], "conventions": "Edges, levels and orbitals count from each functional's own valence edge of Si, where that layer comes nearest to the bare defect, though a lone interstitial inside that layer counts from the edge at its own place. A built-in field makes that edge vary with depth, which moves any energy that changes the charge. A binding energy is what it takes to remove the passivant, and a reaction energy is negative where passivation gives energy off. An energy at an edge or at mid-gap has the Fermi level there in Si, and each defect in its lowest held charge. Atoms keep their numbers in the clean stack, added ones follow those, and z runs across the layers. Each near atom is at its periodic image nearest the defect, so a bond may cross the cell's edge. An IAO charge is an atom's charge in our DFT code's intrinsic atomic orbitals.", "band_edges_eV": {"HSE06": {"Si": {"valence": 0.0, "conduction": 1.13}, "amorphous SiO₂": {"valence": -3.47, "conduction": 4.0}}, "HISS": {"Si": {"valence": 0.0, "conduction": 1.41}, "amorphous SiO₂": {"valence": -3.95, "conduction": 4.59}}, "TASK": {"Si": {"valence": 0.0, "conduction": 1.0}, "amorphous SiO₂": {"valence": -3.31, "conduction": 5.18}}, "r²SCAN": {"Si": {"valence": 0.0, "conduction": 0.76}, "amorphous SiO₂": {"valence": -2.88, "conduction": 3.48}}, "G₀W₀ from HSE06, in the bulk crystal, on HSE06's scale, with no like correction to the defect's levels": {"known_error": "G₀W₀'s edges aren't shown to be better than the hybrids'. It has no vertex terms or vibrations, its gap of Si is 1.41 eV, or 26% over the 1.12 measured at room temperature, and a start from r²SCAN made seven crystals' gaps 6 to 15% narrower.", "Si": {"valence": -0.55, "conduction": 0.86}}}, "binding_energy_eV": {"against a free F atom": {"with both in charge 0": {"HSE06": 6.91, "HISS": 7.07, "r²SCAN": 7.05}, "at the valence edge": {"HSE06": 6.08, "HISS": 6.11, "r²SCAN": 6.58}, "at mid-gap": {"HSE06": 6.64, "HISS": 6.81, "r²SCAN": 6.96}, "at the conduction edge": {"HSE06": 6.91, "HISS": 7.07, "r²SCAN": 7.05}}, "against interstitial F, as found at one place 6.4 Å into the amorphous SiO₂": {"at the valence edge, where HSE06 gives that the charge −1": {"HSE06": 4.0, "r²SCAN": 3.96}, "at mid-gap, where HSE06 gives that the charge −1": {"HSE06": 4.0, "r²SCAN": 3.96}, "at the conduction edge, where HSE06 gives that the charge −1": {"HSE06": 3.7, "r²SCAN": 3.67}}}, "reaction_energy_at_mid-gap_eV": {"exchanging atoms with F₂ molecules": {"HSE06": -5.87, "HISS": -6.17, "r²SCAN": -6.1}, "from HF, giving off 1/2 H₂": {"HSE06": -2.96, "HISS": -3.12, "r²SCAN": -3.28}}, "effect on the gap of Si": {"bare, it has a deep level in the gap; with the passivant, it is neutral across the gap": ["HSE06", "HISS", "r²SCAN"]}, "lowest_held_charges_as_the_Fermi_level_rises_through_that_gap": {"bare": {"HSE06": ["+1", "0"], "HISS": ["+1", "0"], "TASK": ["+1", "0"], "r²SCAN": ["+1", "0"]}, "passivated": {"HSE06": ["0"], "HISS": ["0"], "r²SCAN": ["0"]}}, "charge_transition_levels_eV": {"bare": {"+1/0": {"HSE06": 0.83, "HISS": 0.96, "TASK": 0.48, "r²SCAN": 0.47}, "0/−1": {"HSE06": 2.1, "HISS": 2.53, "TASK": 2.04}}, "passivated": "No deep level was found."}, "agreement_of_the_functionals": {"spread_of_the_binding_energy_at_mid-gap": "0.32 eV, or 5% of HSE06's binding energy", "all_give_the_reaction_with_the_elements_one_sign": true, "all_give_one_effect_on_the_gap": true}, "bare_at_mid-gap_in_HSE06": [{"charge": "+1", "net_spin_moment_mu_B": 0, "atoms": [{"atom": "Si127", "bonds_angstrom": {"O212": 1.579, "O248": 1.58, "O280": 1.631, "O223": 1.828}, "bond_angles_degrees": [84.4, 109.4, 113.2, 113.3, 115.2, 117.4], "iao_charge": 1.85, "iao_charge_in_the_clean_stack": 1.57}], "new_bonds_angstrom": {"Si127–O223": 1.83}, "largest_move_of_a_host_atom_angstrom": {"within 5 Å": 1.04, "beyond": 0.73}, "included_correction_for_periodic_images_eV": 0.08}], "passivated_in_HSE06": [{"charge": "0", "net_spin_moment_mu_B": 0, "atoms": [{"atom": "F281", "bonds_angstrom": {"Si127": 1.574}, "iao_charge": -0.54}, {"atom": "Si127", "bonds_angstrom": {"F281": 1.574, "O280": 1.611, "O212": 1.612, "O248": 1.62}, "bond_angles_degrees": [105.4, 107.8, 108.9, 110.1, 111.7, 112.7], "iao_charge": 1.9, "iao_charge_in_the_clean_stack": 1.57}], "new_bonds_angstrom": {"Si127–F281": 1.57}, "largest_move_of_a_host_atom_angstrom": {"within 5 Å": 0.07, "beyond": 0.02}, "included_correction_for_periodic_images_eV": 0.0, "near_atoms_angstrom": {"Si127": [0.11, -0.21, 0.75], "F281": [-0.11, 0.21, -0.75], "O280": [-1.14, 0.41, 1.56], "O248": [1.53, 0.4, 1.23], "O212": [0.09, -1.82, 0.85], "Si5": [2.69, 1.09, 0.32], "O187": [2.96, 0.0, -0.84], "Si175": [-0.97, -3.02, 0.64], "O190": [2.21, 2.53, -0.25], "O259": [-2.44, -2.38, 0.46], "O272": [0.35, 3.22, 1.33], "Si150": [-1.51, 0.82, 3.07], "O201": [-0.43, 0.24, -3.5], "O253": [-0.52, -2.27, -2.68], "O255": [-0.36, 2.81, -2.71], "O223": [-0.69, -0.2, 4.0], "O186": [-1.1, 2.37, 3.32], "Si140": [-0.49, -1.32, -4.0], "Si143": [-0.43, 1.8, -4.0]}}], "run_times": ["r²SCAN relaxation in our DFT code, 22 runs (279 to 281 atoms): 58 to 1,028 s each on 16 vCPUs (AMD EPYC, AMD EPYC 9R45, Intel Xeon, Intel Xeon 6975P-C).", "search of the defect's forms with the learned potential PET-MAD, 5 runs (279 to 281 atoms): 258 to 698 s each on 16 vCPUs (AMD EPYC, Intel Xeon).", "r²SCAN single point with a search for lower states in our DFT code, 7 runs (279 to 281 atoms): 129 to 1,169 s each on 16 vCPUs (AMD EPYC, Intel Xeon).", "r²SCAN rough single points on the proposed forms in our DFT code, 11 runs (279 to 281 atoms): 22 to 188 s each on 16 vCPUs (AMD EPYC, Intel Xeon).", "HSE06 relaxation in our DFT code, 3 runs (280 to 281 atoms): 356 to 663 s each on 16 vCPUs (AMD EPYC, Intel Xeon).", "HSE06 single point with a search for lower states in our DFT code (280 atoms): 40 s on one H100.", "HSE06 relaxation in our DFT code, 3 runs (279 atoms): 23 to 30 s each on one H200.", "HSE06 single point with a search for lower states in our DFT code, 3 runs (279 atoms): 33 to 101 s each on one H200.", "HISS single point with a search for lower states in our DFT code, 4 runs (279 to 280 atoms): 52 to 121 s each on one H200.", "TASK single point with a search for lower states in our DFT code, 4 runs (279 to 280 atoms): 123 to 585 s each on 16 vCPUs (AMD EPYC).", "relaxations with a learned potential, and not DFT, 4 runs (280 to 281 atoms): 8 to 21 s each on one shared H100.", "HSE06 single point with a search for lower states in our DFT code, 2 runs (280 to 281 atoms): 763 to 1,677 s each on 32 vCPUs (Intel Xeon).", "HISS single point with a search for lower states in our DFT code (280 atoms): 52 s on one H100."]}